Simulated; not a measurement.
{"formula": "InRh3O6", "space_group": "Cmmm", "property": "Bader charges", "method": {"name": "r²SCAN, with Bader's analysis of the density", "program": "our DFT code", "known_error": "In our tests on over 100 crystals, our DFT code's and VASP's mean charges of an element differed by 0.01 e in the median, and by about 0.3 e at most, in perchlorates, where our DFT code's match a calculation with all the electrons."}, "notes": ["Sites are numbered by element in the order of the structure's list, and are given only where an element's atoms differ by 0.05 e or more.", "A Bader charge is not an oxidation state: in a salt it's usually smaller, and in an alloy it also counts how the atoms share the space.", "Our own script averages the atoms' charges, and gives any maximum of the density on a bond between two like atoms of a non-metal or metalloid to those atoms.", "Electrons between the atoms, as in an electride, count as an atom's unless the density has a maximum there.", "The remaining notes are on the crystal's structure and ground state.", "Without a U, r²SCAN can turn an insulating oxide or halide with moments into a metal.", "r²SCAN can give a metal moments that are too large, or that the real one lacks, and can choose the wrong order."], "caution": "The crystal's structure or ground state is in some doubt; see the notes after the results.", "values": {"mean_charges_e": {"In": 1.91, "Rh": 1.37, "O": -1.0}, "charges_of_unlike_sites_e": {"Rh1": 1.19, "Rh2": 1.46, "O1": -1.07, "O2": -0.97}, "mean_basin_volumes_Å3": {"In": 12.0, "Rh": 13.0, "O": 10.3}}, "structure": {"cell": {"a": 7.108, "b": 10.045, "c": 3.16}, "sites": [["In", "2a", 0, 0, 0], ["Rh", "2b", 0.5, 0, 0], ["Rh", "4f", 0.25, 0.25, 0.5], ["O", "4j", 0, 0.1511, 0.5], ["O", "8p", 0.2019, 0.3697, 0]], "relaxed_in": "r²SCAN", "starting_structure": "a calculated one from the Alexandria database"}, "ground_state": {"method": "r²SCAN", "program": "our DFT code", "energy_above_hull_meV_per_atom": 9, "magnetic_order": "antiferromagnetic"}, "notes_on_the_results": {"notes": ["The remaining notes are on the crystal's structure and ground state.", "The ground state leaves out spin–orbit coupling, which is strong on Rh, and can change or remove the moments, and with them the order and any gap."]}, "run_times": {"this_property": ["Our DFT code, r²SCAN single point with Bader charges (40 atoms, 256 k-points, spin-polarised): 3.4 min on 16 vCPUs (AMD EPYC)."]}}